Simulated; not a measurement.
{"formula": "YCuAl", "space_group": "Pnma", "property": "relaxed structure and formation energy", "method": {"name": "r²SCAN", "program": "dft", "known_error": "On alloys and other crystals with few anions or none in our tests, it missed measured formation enthalpies by 0.05 eV per atom and volumes by 1.5% on average. Its competing phases and elements may have used any of our builds. Put on one zero, their energies agreed within 0.13 meV per atom in nine of ten, but about one magnetic run in fifty ended in another state."}, "notes": ["The hull is built from a list of measured and predicted phases of these elements, in the same method. Most of those were relaxed by a learned potential and then loosely by DFT, which in a few left the potential's cell as it was.", "In our tests the cohesive energies of 22 transition metals missed by 0.4 eV per atom on average, and a compound carries its elements' errors in proportion.", "The states at the Fermi level are averaged over about 0.1 eV.", "The formation energy is relative to hcp Y (ferromagnetic in r²SCAN, unlike the real metal; the moments lower that metal by about 40 meV per Y atom), fcc Cu and fcc Al."], "values": {"formation_energy_eV_per_atom": -0.458, "energy_above_hull_meV_per_atom": 25, "cohesive_energy_eV_per_atom": 4.33, "band_gap_eV": 0.0, "states_at_fermi_level_per_eV_per_atom": 0.62, "unenhanced_sommerfeld_coefficient_mJ_per_K2_per_mol_of_atoms": 1.46, "density_g_per_cm3": 5.17, "volume_Å3_per_atom": 19.21, "magnetic_order": "none", "dimensions_of_bonding": 3, "is_polar": false, "nearest_neighbours_Å": {"Cu–Al": 2.53, "Y–Cu": 2.96}, "neighbours": {"Y": "6 Cu at 2.96 to 3.28 Å, 6 Al at 3.04 to 3.22 Å and 4 Y (2 at 3.63 and 2 at 3.68 Å)", "Cu": "4 Al (2 at 2.53, 1 at 2.59 and 1 at 2.69 Å) and 6 Y at 2.96 to 3.28 Å", "Al": "4 Cu (2 at 2.53, 1 at 2.59 and 1 at 2.69 Å) and 6 Y at 3.04 to 3.22 Å"}, "shortest_distances_of_other_pairs_Å": {"Al–Al": 3.56, "Cu–Cu": 3.83}, "lowest_mixture_of_other_formulas": [{"formula": "Y2Cu2Al", "space_group": "Immm", "share_of_atoms": 0.5, "formation_energy_eV_per_atom": -0.375, "structure_is_from": "Alexandria"}, {"formula": "Y3CuAl5", "space_group": "P-62m", "share_of_atoms": 0.3, "formation_energy_eV_per_atom": -0.535, "structure_is_from": "Alexandria"}, {"formula": "YCu3Al2", "space_group": "Cmmm", "share_of_atoms": 0.2, "formation_energy_eV_per_atom": -0.445, "structure_is_by_analogy": true}], "energy_above_that_mixture_meV_per_atom": -21}, "structure": {"cell": {"a": 7.095, "b": 4.365, "c": 7.444}, "sites": [["Y", "4c", 0.0113, 0.25, 0.1984], ["Cu", "4c", 0.299, 0.25, 0.9098], ["Al", "4c", 0.1786, 0.25, 0.5815]], "relaxed_in": "r²SCAN", "before_relaxation": {"source": "a calculated one from the Alexandria database", "space_group": "Pnma", "cell": {"a": 7.117, "b": 4.398, "c": 7.467}, "sites": [["Y", "4c", 0.0115, 0.25, 0.1978], ["Cu", "4c", 0.2992, 0.25, 0.9097], ["Al", "4c", 0.1798, 0.25, 0.5817]]}}, "notes_on_the_results": {"notes": ["DFT reaches this structure both by itself and after a learned potential has taken the relaxation's first steps. No distortion of lower symmetry was looked for, except any that an order of spins or orbitals brings, so the crystal may be unstable against one.", "The crystal lies 25 meV per atom above another structure of this formula, one from the Materials Project in space group P-62m. That structure has a formation energy of −0.483 eV per atom and 19.0 Å³ per atom, and is listed with 9 atoms in its primitive cell. On its own mesh of k-points, that structure's gap is zero in r²SCAN. The Materials Project or the COD lists a sample in that space group.", "The relaxed crystal is itself among the listed phases, one built by analogy with a form of YAuAl.", "No lower state came from starting with parallel or opposed spins."]}, "run_times": {"relaxation_and_ground_state": ["The learned potential PET-MAD, first guess at the structure, which DFT may not use (12 atoms): 14 s on 4 vCPUs (AMD EPYC).", "r²SCAN single point, 9 runs (12 atoms): from 12 s (144 k-points, light settings) to 34 s (144 k-points, spin-polarised, light settings) on 4 vCPUs, summing to 3.5 min.", "r²SCAN single point, 4 runs: from 9 s (12 atoms, 400 k-points) to 23 s (24 atoms, 72 k-points, spin-polarised, light settings) on 16 vCPUs (AMD EPYC), summing to 64 s.", "r²SCAN relaxation (12 atoms, 168 k-points, 7 steps): 9 s on 16 vCPUs (AMD EPYC).", "r²SCAN relaxation (12 atoms, 60 k-points, 4 steps): 15 s on 4 vCPUs (AMD EPYC).", "r²SCAN single point with band energies (12 atoms, 192 k-points, bands at 198 k-points): 14 s on 16 vCPUs (AMD EPYC).", "Together these used 39 vCPU-minutes."]}}